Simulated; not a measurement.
{"formula": "Ti3MoN4", "space_group": "Pm-3m", "property": "a calculation that gave no result", "of": {"calculation": "a core-hole calculation", "settings": {"element": "Mo", "functional": "hse06"}}, "method": {"name": "a core-hole calculation in HSE06, for the crystal as relaxed in r²SCAN", "program": "dft"}, "structure": {"cell": {"a": 4.254}, "sites": [["Ti", "3c", 0, 0.5, 0.5], ["Mo", "1a", 0, 0, 0], ["N", "1b", 0.5, 0.5, 0.5], ["N", "3d", 0.5, 0, 0]], "relaxed_in": "r²SCAN", "starting_structure": "an ordered model of a disordered alloy, made by putting other elements into a structure from the Materials Project or the Crystallography Open Database and relaxing it with the learned potential PET-OMat"}, "ground_state": {"method": "r²SCAN", "program": "dft", "energy_above_hull_meV_per_atom": 95, "magnetic_order": "none"}, "notes_on_the_results": {"notes": ["The DFT code gave no binding energy, since with the hole the supercell's moments or occupations changed by more than it allows for a hole."]}, "run_times": {"this_calculation": ["HSE06 single point (8 atoms, 432 k-points): 38 s on 16 vCPUs (AMD EPYC).", "HSE06 ΔSCF core-level binding energy from a ground state and a spin-polarised core-hole run, with its final state rejected (64 atoms, 54 k-points): 41 min on 32 vCPUs (AMD EPYC).", "Together these used 22 vCPU-hours."]}}